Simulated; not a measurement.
{"formula": "C34H26Co2N8O10", "space_group": "P-1", "property": "Bader charges", "method": {"name": "r²SCAN+rVV10, with Bader's analysis of the density", "program": "our DFT code", "known_error": "In our tests on over 100 crystals, our DFT code's and VASP's mean charges of an element differed by 0.01 e in the median, and by about 0.3 e at most, in perchlorates, where our DFT code's match a calculation with all the electrons."}, "notes": ["Sites are numbered by element in the order of the structure's list, and are given only where an element's atoms differ by 0.05 e or more.", "A Bader charge is not an oxidation state: in a salt it's usually smaller, and in an alloy it also counts how the atoms share the space.", "Our own script averages the atoms' charges, and gives any maximum of the density on a bond between two like atoms of a non-metal or metalloid to those atoms.", "The remaining notes are on the crystal's structure and ground state.", "Without a U, the gap in r²SCAN+rVV10 of a compound with moments on an open d shell can be several times too narrow.", "r²SCAN+rVV10 can choose the wrong magnetic order, or give one to a crystal that really has none."], "caution": "The crystal's structure or ground state is in some doubt; see the notes after the results.", "values": {"mean_charges_e": {"Co": 1.34, "C": 0.45, "O": -1.25, "N": -1.35, "H": 0.2}, "charges_of_unlike_sites_e": {"C1": 0.42, "C2": 0.44, "C3": 0.35, "C4": 0.33, "C5": 1.76, "C6": 1.04, "C7": 1.05, "C8": 1.71, "C9": -0.02, "C10": 0.0, "C11": 0.34, "C12": 0.33, "C13": -0.01, "C14": -0.02, "C15": 0.0, "C16": 0.0, "C17": -0.01, "N1": -1.33, "N2": -1.33, "N3": -1.38, "N4": -1.37, "H1": 0.11, "H2": 0.15, "H3": 0.61, "H4": 0.6, "H5": 0.19, "H6": 0.17, "H7": 0.12, "H8": 0.17, "H9": 0.16, "H10": 0.07, "H11": 0.11, "H12": 0.08, "H13": 0.08}, "mean_basin_volumes_Å3": {"Co": 11.5, "C": 10.2, "O": 17.1, "N": 13.2, "H": 5.2}}, "structure": {"cell": {"a": 9.479, "b": 10.021, "c": 10.424, "alpha": 63.4, "beta": 70.26, "gamma": 85.24}, "sites": [["Co", "2i", 0.1117, 0.4955, 0.2186], ["C", "2i", 0.0775, 0.1675, 0.3078], ["C", "2i", 0.0789, 0.7995, 0.9897], ["C", "2i", 0.1543, 0.0598, 0.2746], ["C", "2i", 0.1511, 0.9093, 0.8479], ["C", "2i", 0.1911, 0.5773, 0.5751], ["C", "2i", 0.2716, 0.2824, 0.105], ["C", "2i", 0.2899, 0.7163, 0.9018], ["C", "2i", 0.3389, 0.5062, 0.3068], ["C", "2i", 0.3496, 0.5347, 0.5326], ["C", "2i", 0.3599, 0.0564, 0.5339], ["C", "2i", 0.3893, 0.0656, 0.0718], ["C", "2i", 0.3943, 0.9288, 0.645], ["C", "2i", 0.4203, 0.507, 0.4064], ["C", "2i", 0.4302, 0.5266, 0.6247], ["C", "2i", 0.4305, 0.9262, 0.1585], ["C", "2i", 0.4574, 0.1391, 0.9144], ["C", "2i", 0.4656, 0.1271, 0.3892], ["O", "2i", 0.0519, 0.2251, 0.6514], ["O", "2i", 0.1012, 0.4758, 0.6987], ["O", "2i", 0.1592, 0.7045, 0.5003], ["O", "2i", 0.1957, 0.5055, 0.359], ["O", "2i", 0.4084, 0.5029, 0.1832], ["N", "2i", 0.152, 0.3059, 0.202], ["N", "2i", 0.1662, 0.6797, 0.0222], ["N", "2i", 0.2763, 0.1339, 0.1455], ["N", "2i", 0.2852, 0.8552, 0.7923], ["H", "2i", 0.0283, 0.2022, 0.929], ["H", "2i", 0.0258, 0.8419, 0.6025], ["H", "2i", 0.0109, 0.7332, 0.4123], ["H", "2i", 0.0865, 0.3113, 0.655], ["H", "2i", 0.1184, 1.0179, 0.7829], ["H", "2i", 0.1332, 0.9404, 0.3258], ["H", "2i", 0.2519, 0.1023, 0.5581], ["H", "2i", 0.3592, 0.3653, 0.012], ["H", "2i", 0.3824, 0.6469, 0.8917], ["H", "2i", 0.3768, 0.548, 0.7227], ["H", "2i", 0.3765, 0.8699, 0.2812], ["H", "2i", 0.4213, 0.2458, 0.8485], ["H", "2i", 0.4367, 0.2261, 0.3044]], "relaxed_in": "r²SCAN+rVV10", "starting_structure": "a measured one from the Crystallography Open Database"}, "ground_state": {"method": "r²SCAN+rVV10", "program": "our DFT code", "energy_above_hull_meV_per_atom": 210, "magnetic_order": "antiferromagnetic", "kind_of_order_is_decided_in_this_method": false}, "notes_on_the_results": {"notes": ["The basins leave out 6% of the cell, where the density is under 0.001 electrons per bohr³.", "The remaining notes are on the crystal's structure and ground state.", "The magnetic order is undecided, since the lowest states are too close to rank with confidence.", "The gap depends on the order: in r²SCAN+rVV10 and on the same k-points, another state, with a net moment of 3.0 μB per formula unit, has a gap that is 0.10 eV narrower."]}, "run_times": {"this_property": ["Our DFT code, r²SCAN+rVV10 single point with Bader charges (80 atoms, 60 k-points, spin-polarised): 6.5 min on 16 vCPUs (AMD EPYC)."]}}